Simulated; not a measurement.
{"formula": "InCl", "space_group": "P2_13", "property": "relaxed structure and ground state", "method": {"name": "PBE", "program": "VASP 6.6.1", "in_general": "The crystal is relaxed with density functional theory in VASP, a plane-wave PAW code, using PBE, a GGA functional, with spin. DFT starts from a learned potential's guess (PET-MAD or PET-OMat) where that lies near the starting structure, and from the starting structure too where the guess goes far. A few collinear magnetic orders are tried wherever a moment survives, and the relaxation keeps the starting symmetry unless such an order lowers it. All this is at 0 K, for perfectly ordered crystals, without zero-point energy, spin–orbit coupling, a Hubbard U or long-range dispersion forces. VASP gives the energies, forces and stresses, and our own optimiser moves the atoms and the cell, with the stress corrected for the finite cutoff."}, "values": {"volume_Å3_per_atom": 31.18, "density_g_per_cm3": 4.0, "formation_energy_eV_per_atom": -0.859, "band_gap_eV": 2.27, "least_direct_gap_eV": 2.27, "magnetic_order": "none"}, "structure": {"cell": {"a": 12.59}, "sites": [["In", "4a", 0.0306, 0.0306, 0.0306], ["In", "4a", 0.4693, 0.4693, 0.4693], ["In", "12b", 0.0269, 0.754, 0.7798], ["In", "12b", 0.0218, 0.7601, 0.2792], ["Cl", "4a", 0.2072, 0.2072, 0.2072], ["Cl", "4a", 0.7993, 0.7993, 0.7993], ["Cl", "12b", -0.0058, 0.3008, 0.9468], ["Cl", "12b", 0.0129, 0.3023, 0.4439]], "relaxed_in": "PBE", "starting_structure": "a measured one from the Crystallography Open Database", "before_relaxation": {"space_group": "P2_13", "cell": {"a": 12.368}, "sites": [["In", "4a", 0.032, 0.032, 0.032], ["In", "4a", 0.469, 0.469, 0.469], ["In", "12b", 0.028, 0.752, 0.778], ["In", "12b", 0.0292, 0.7487, 0.2788], ["Cl", "4a", 0.2029, 0.2029, 0.2029], ["Cl", "4a", 0.7983, 0.7983, 0.7983], ["Cl", "12b", 0.004, 0.304, 0.9472], ["Cl", "12b", 0.0097, 0.3025, 0.45]]}}, "measured": ["Measured at an unlisted temperature: a = 12.368 Å (Acta Crystallographica 20, 905, 1966; COD 2310999). The relaxed volume is 5.5% larger. In the measured cell, the relaxed fractional coordinates put every atom within 0.17 Å of its measured place."], "notes_on_the_results": {"notes": ["Relaxed InCl: space group P2_13, 64 atoms in the primitive cell, 31.18 Å³ per atom, 4.00 g/cm³", "Neighbours: In1 has 3 Cl at 2.94 Å [InCl₃ trigonal pyramid]. In2 has 3 Cl at 2.95 Å and 3 In at 3.69 Å. In3 and In4 have 6 Cl (3 at 2.89 to 3.11 and 3 at 3.49 to 3.71 Å) and 3 In at 3.69 to 3.81 Å. Cl1 has 6 In (3 at 2.96 and 3 at 3.50 Å). Cl2 and Cl4 have 3 In at 2.89 to 2.97 Å. Cl3 has 6 In (3 at 2.93 to 3.11 and 3 at 3.49 to 3.59 Å).", "Formation energy: −0.859 eV per atom, from tetragonal In (space group I4/mmm) and Cl₂ molecules.", "Magnetism: no moments survive from a start with parallel spins.", "Band gap (PBE): 2.27 eV, direct, at a point near k = (0.16, 0.12, 0.01). The conduction bands are as low at Γ, to within 0.01 eV. Here k is in the reciprocal axes of the conventional cell."]}, "run_times": {"this_calculation": ["The learned potential PET-MAD, first guess at the structure, which DFT may not use (64 atoms): 14 s on 4 vCPUs (AMD EPYC).", "VASP, PBE single point (64 atoms, 4 k-points, spin-polarised, light settings): 14 min on 32 vCPUs (AMD EPYC).", "The learned potential PET-OMat, finite-difference Hessian to precondition DFT's relaxation, 2 runs (64 atoms): 15 s each on 4 vCPUs (AMD EPYC).", "VASP, PBE relaxation, 2 runs (64 atoms): 62 min (3×3×3 k-mesh, 3 steps) and 2.7 h (4 k-points, 13 steps) on 32 vCPUs (AMD EPYC).", "VASP, PBE single point with band energies (64 atoms, 2×2×2 k-mesh, bands at 61 k-points): 3.5 h on 32 vCPUs (Intel Xeon).", "Together these used 239 vCPU-hours."]}}